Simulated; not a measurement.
{"formula": "Ca2ThSi8O20", "space_group": "I422", "property": "point defect", "of": {"defect": "Ca vacancy"}, "method": {"name": "HSE06 supercell at one k-point, with the atoms held where r²SCAN left them after a search in PBEsol, and corrected for its size", "program": "VASP 6.6.1, with our DFT code for the band gap and the permittivities, and pydefect 0.10.1 for the correction", "known_error": "This sort of defect wasn't checked systematically, but donors' levels deeper than 0.1 eV were 0.3 eV from measured ones on average, and anion vacancies' 0.5 eV; it binds localised holes less deeply than our study in r²SCAN, by up to 2 eV in the widest gaps."}, "notes": ["Charges from +2 to −2 were calculated, in a supercell of 124 atoms whose images lie 10.6 Å apart. There, at one mean-value k-point, away from Γ, VASP relaxed 37 defect structures with PBEsol, and then, with r²SCAN, the best at each charge that the defect held. A relaxation stops, often at its first step in the second functional, once it is predicted to gain under 4 meV more in the first or 8 meV in the second, and that gain is counted. One that runs out of steps may have up to 50 meV left. The size correction (after Kumagai and Oba) uses a static permittivity of 6.1 to 7.1 by axis.", "The remaining notes are on the crystal's structure and ground state.", "The gap in r²SCAN is typically 20 to 30% too narrow, by our tests."], "caution": "Some of these results are doubtful; see the notes after them.", "structure": {"cell": {"a": 7.478, "c": 15.041}, "sites": [["Ca", "4c", 0, 0.5, 0], ["Th", "2a", 0, 0, 0], ["Si", "16k", 0.1674, 0.2479, 0.6474], ["O", "8j", 0.2037, 0.7037, 0.25], ["O", "16k", 0.0485, 0.2463, 0.3733], ["O", "16k", 0.106, 0.2569, 0.9193]], "relaxed_in": "r²SCAN", "starting_structure": "a measured one from the Crystallography Open Database"}, "values": {"host_band_gap_eV": 6.79, "stable_charges": [0, -1, -2], "further_charges_may_be_stable": true, "transition_levels": [{"charges": "0/-1", "above_valence_band_eV": null, "below_conduction_band_eV": null}, {"charges": "-1/-2", "above_valence_band_eV": 1.74, "below_conduction_band_eV": 5.05}]}, "ground_state": {"method": "r²SCAN", "program": "our DFT code", "energy_above_hull_meV_per_atom": 0, "magnetic_order": "none"}, "notes_on_the_results": {"notes": ["VASP then ran HSE06 on two of the defect's structures and on the perfect cell, with the atoms held. Those are the states that were stable in r²SCAN or might become so, and the hybrid hasn't tested any other charge. The valence-band top is the perfect cell's highest level, moved by r²SCAN's step from its k-point to the true top, and the gap of 6.8 eV is HSE06's by our DFT code. These values leave out spin–orbit coupling, which hardly changes the ground state's gap.", "As the Fermi level rises through the gap, the defect's charge goes from 0 to −1, then −2. (0/−1) isn't settled: at a charge of 0, a further hole may well be held like the one before it, but this method can't show by how much. (−1/−2) lies 1.74 eV above the valence-band top and 5.05 eV below the conduction-band bottom. It isn't known whether the defect can turn positive.", "Counting from the valence-band top, the study from r²SCAN's energies, in the same gap, has (0/−1) not settled; (−1/−2) at 2.76 eV. That study's energy at a charge of −1 isn't plain r²SCAN's, whose self-interaction tends to spread a carrier. The trapped hole's energy is taken from its orbital, as calculated in the same structure without that carrier.", "At a charge of −2, its 8 nearest O (at first 2.33 to 2.71 Å away) move about 0.15 Å outwards. At a charge of −1, with one unpaired electron and 83% of the atoms' spin on one O, its 8 nearest O (at first 2.33 to 2.71 Å away) move by up to 0.3 Å outwards.", "With self-interaction taken out, the study in r²SCAN traps a hole 2.76 eV from the valence-band top, at a charge of −1. Methods can differ by half an eV or more on such a carrier, even on one structure.", "At a charge of +1 and 0 at least one starting structure didn't settle, or rearranged the whole cell, and is left out. At a charge of 0 or above, the vacancy's holes can bond the anions around it in many ways. So further starting structures brought those anions together, or moved one towards the empty site. The most promising new structures, if any, were also relaxed in r²SCAN, and count where it finds them clearly lower. A still lower one isn't ruled out.", "HSE06 often makes so wide a gap too narrow, by a few tenths of an eV or, in the widest, by over 2 eV, so levels may lie further from one edge or both than is given, and one just inside the true gap may be missed."]}, "run_times": {"this_property": ["Our DFT code, r²SCAN single point (31 atoms, 3×3×3 k-mesh): 19 s on 4 vCPUs (AMD EPYC).", "Our DFT code, HSE06 single point (31 atoms, 16 k-points): 49 s on 16 vCPUs (AMD EPYC).", "Our DFT code, r²SCAN single point with band energies (31 atoms, 75 k-points, bands at 4 k-points): 32 s on 4 vCPUs (AMD EPYC).", "Our DFT code, r²SCAN DFPT Γ-point phonons, permittivity and Born charges with their ground state (31 atoms, 3×3×3 k-mesh, further k-points of its own for the field's response): 73 s on 16 vCPUs (AMD EPYC).", "pydefect, finite-size charge corrections, 44 runs: 2 to 6 s each on 4 vCPUs, summing to 2.3 min.", "Its runs, timed or not, include those on the perfect crystal, and the semilocal search for the defect's structures."]}}